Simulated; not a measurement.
{"formula": "NbPd6Au2", "space_group": "P4_2/mnm", "property": "electric field gradients and quadrupole couplings", "method": {"name": "r²SCAN", "program": "our DFT code", "known_error": "These runs use's own PAW data, which differ from the ground state's."}, "notes": ["The gradients are for atoms at rest. Vzz is the tensor's principal value of largest size. A coupling is the size of eQVzz/h, for the isotope's tabulated quadrupole moment Q (Stone, IAEA, INDC(NDS)-0833, 2021). A site's number counts its element's sites in the structure's order.", "Spin–orbit coupling is left out, which can move the gradients at and beside Au. In our tests it moved some heavy elements' by next to nothing, and Bi's in Bi₂Se₃ by over half."], "caution": "Some of these results are doubtful; see the notes after them.", "values": {"sites": {"Nb": {"Vzz_1e21_V_per_m2": -1.73, "asymmetry": 0.78, "isotope": "93Nb", "quadrupole_coupling_size_MHz": 13.4, "highest_NQR_line_MHz": 2.12}, "Pd1": {"Vzz_1e21_V_per_m2": -6.65, "asymmetry": 0.01, "isotope": "105Pd", "quadrupole_coupling_size_MHz": 106, "highest_NQR_line_MHz": 31.8}, "Pd2": {"Vzz_1e21_V_per_m2": 8.06, "asymmetry": 0.13, "isotope": "105Pd", "quadrupole_coupling_size_MHz": 129, "highest_NQR_line_MHz": 38.5}, "Au": {"Vzz_1e21_V_per_m2": -10.7, "asymmetry": 0.23, "Vzz_axis": "at right angles to c", "isotope": "197Au", "quadrupole_coupling_size_MHz": 141, "highest_NQR_line_MHz": 71.1}}}, "structure": {"cell": {"a": 8.35, "c": 4.037}, "sites": [["Nb", "2a", 0, 0, 0], ["Pd", "4f", 0.3427, 0.3427, 0], ["Pd", "8i", 0.0041, 0.328, 0], ["Au", "4g", 0.3288, 0.6712, 0]], "relaxed_in": "r²SCAN", "starting_structure": "a calculated one from the Alexandria database"}, "ground_state": {"method": "r²SCAN", "program": "our DFT code", "energy_above_hull_meV_per_atom": 19, "magnetic_order": "none"}, "notes_on_the_results": {"notes": ["By Löwdin's projections in our DFT code, Au's d orbitals hold 9.63 electrons, and dxy + dx²−y² − (dxz + dyz)/2 − dz² is −0.05, with z along the axis of Vzz. These counts move charge from anions to cations, so they compare only between sites with like neighbours, and to about 0.03 electron. A positive imbalance makes Vzz more positive, but uneven p orbitals, which aren't counted, often outweigh it.", "The gradient at Pd1 and Pd2 is what is left of large parts that cancel. In our repeats of gradients over 0.3 × 10²¹ V/m² that passed our other checks, our DFT code's and VASP's sizes differed by over a quarter at 3 of 36 sites of Pd.", "The gradient at Au is less sure than the known error says. Those of linear gold(I) were 11 to 38% too small, and those of square-planar gold(III) up to 1.9 mm/s off, most of all where the measured one is near zero.", "At Nb, Pd1 and Pd2, a coarser mesh of k-points may change the gradient by up to a quarter, or by 0.04 × 10²¹ V/m² where it is small."]}, "run_times": {"this_property": ["Our DFT code, r²SCAN single point with electric field gradients (18 atoms, 640 k-points): 2.3 min on 4 vCPUs (Intel Xeon).", "Our DFT code, r²SCAN single point with electric field gradients on a coarser k-mesh as a check (18 atoms, 300 k-points): 98 s on 4 vCPUs (Intel Xeon).", "Our DFT code, r²SCAN single point (18 atoms, 300 k-points): 1.8 min on 4 vCPUs (Intel Xeon).", "Together these used 23 vCPU-minutes."]}}